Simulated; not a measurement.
{"formula": "PdCrSbO6", "space_group": "P4_2nm", "property": "phonon spectrum", "method": {"name": "harmonic phonons by finite displacements in r²SCAN+U", "program": "The DFT code for the forces and phonopy 4.13 for the interpolation, with our own scripts for the force constants and sums", "known_error": "In our tests of r²SCAN on magnetic insulators, mostly with a U, the highest optical frequency at Γ, without any longitudinal shift, was typically 1% from the measured one and at worst 35% (17 crystals), and the entropy, which lacks the spins' part, up to 22% too low (4)."}, "notes": ["The force constants are from frozen waves at 6 distinct wavevectors, on a superlattice that is at least 9 Å across.", "The LO–TO splitting is from Born charges and ε∞ found by perturbation theory with PBEsol+U, on the crystal as relaxed in PBEsol+U, with a U of 2.8 eV on Cr, so the longitudinal modes and the highest frequency are less sure than the rest.", "On a superlattice under 10 Å across the displacements may be off by 5% or more, since it has few of the long waves on which they rest.", "The sums over the modes are given whether or not the crystal survives to each temperature, and leave out anharmonicity, thermal expansion and the spins' part.", "An instability between the calculated wavevectors could be missed, as could a weak one to a uniform strain.", "The Debye temperature is that of a Debye spectrum with the same mean frequency, and can lie far from the usual one, which rests on the sound waves.", "The dispersion's lines are in the reciprocal axes of the conventional cell, and run from Γ up to the wave that doubles the primitive cell. A point with * is interpolated, which is least sure for the lowest branches, and can make a real mode imaginary. At ζ = 0 the longitudinal modes have their shift for that direction. On a superlattice under 10 Å across, a low mode with * can be off by half or more, as one was in our test of HfVGe.", "The values leave out spin–orbit coupling.", "The remaining notes are on the crystal's structure and ground state.", "In our tests on oxides, the gap in r²SCAN with a U missed measured ones by 0.5 eV on average, and was about as often too wide as too narrow.", "r²SCAN+U can choose the wrong magnetic order, or give one to a crystal that really has none."], "structure": {"cell": {"a": 4.572, "c": 9.241}, "sites": [["Pd", "2a", 0, 0, 0], ["Cr", "2a", 0, 0, 0.333], ["Sb", "2a", 0, 0, 0.6658], ["O", "4c", 0.1925, 0.1925, 0.1689], ["O", "4c", 0.1924, 0.1924, 0.4993], ["O", "4c", 0.1946, 0.1946, 0.8315]], "relaxed_in": "r²SCAN+U (U = 1 eV on Cr)", "starting_structure": "a calculated one from the Alexandria database"}, "values": {"has_imaginary_modes": false, "highest_frequency_cm-1": 774, "optical_frequencies_at_gamma_cm-1": [73, 131, 131, 180, 180, 189, 201, 211, 211, 240, 250, 250, 264, 268, 268, 287, 287, 303, 304, 304, 313, 323, 329, 338, 338, 346, 364, 520, 520, 552, 552, 572, 572, 577, 577, 583, 594, 594, 598, 604, 604, 632, 653, 679, 679, 681, 700, 751, 752, 756, 764], "frequencies_at_zone_boundary_cm-1": {"Z": [74, 74, 80, 80, 130, 130, 150, 150, 195, 195, 227, 227, 238, 238, 258, 258, 265, 265, 274, 274, 277, 277, 313, 313, 340, 340, 342, 342, 370, 370, 526, 526, 546, 546, 573, 573, 577, 577, 591, 591, 609, 609, 612, 612, 665, 665, 677, 677, 701, 701, 752, 752, 760, 760], "M": [116, 116, 142, 142, 150, 150, 186, 186, 193, 193, 208, 208, 232, 232, 233, 233, 252, 252, 264, 264, 295, 295, 319, 319, 332, 332, 352, 352, 367, 367, 529, 529, 561, 561, 573, 573, 583, 583, 585, 585, 598, 598, 602, 602, 605, 605, 677, 677, 724, 724, 749, 749, 758, 758], "A": [125, 125, 137, 137, 158, 158, 184, 197, 204, 211, 221, 221, 230, 235, 236, 246, 249, 249, 251, 252, 258, 258, 286, 286, 344, 344, 373, 375, 375, 376, 532, 532, 558, 558, 570, 572, 578, 578, 584, 584, 592, 596, 596, 610, 612, 612, 675, 675, 717, 736, 747, 750, 755, 759], "R": [136, 136, 156, 156, 166, 166, 190, 190, 201, 201, 206, 206, 232, 232, 241, 241, 259, 259, 270, 270, 278, 278, 280, 280, 327, 327, 338, 338, 388, 388, 538, 538, 557, 557, 569, 569, 580, 580, 585, 585, 603, 603, 639, 639, 673, 673, 683, 683, 718, 718, 731, 731, 761, 761], "X": [139, 139, 154, 154, 172, 172, 180, 180, 189, 189, 205, 205, 220, 220, 236, 236, 261, 261, 275, 275, 291, 291, 294, 294, 332, 332, 351, 351, 363, 363, 534, 534, 559, 559, 564, 564, 580, 580, 590, 590, 600, 600, 645, 645, 668, 668, 686, 686, 714, 714, 728, 728, 767, 767]}, "dispersion_cm-1": {"(ζ, 0, 0)": {"ζ = 0": [0, 0, 0, 73, 131, 131, 180, 180, 189, 201, 211, 215, 240, 250, 254, 264, 268, 278, 287, 290, 303, 304, 307, 313, 323, 329, 338, 346, 355, 364, 520, 522, 552, 553, 571, 572, 577, 582, 583, 594, 598, 600, 604, 620, 632, 653, 679, 681, 700, 741, 751, 752, 756, 764], "ζ = 1/4*": [76, 101, 102, 132, 140, 153, 169, 187, 191, 193, 208, 211, 233, 236, 252, 259, 268, 270, 277, 281, 289, 301, 303, 306, 321, 337, 338, 348, 356, 372, 528, 535, 544, 556, 565, 569, 572, 584, 592, 598, 598, 607, 621, 634, 644, 661, 676, 683, 699, 736, 742, 743, 760, 767], "ζ = 1/2": [139, 139, 154, 154, 172, 172, 180, 180, 189, 189, 205, 205, 220, 220, 236, 236, 261, 261, 275, 275, 291, 291, 294, 294, 332, 332, 351, 351, 363, 363, 534, 534, 559, 559, 564, 564, 580, 580, 590, 590, 600, 600, 645, 645, 668, 668, 686, 686, 714, 714, 728, 728, 767, 767]}, "(ζ, ζ, 0)": {"ζ = 0": [0, 0, 0, 73, 131, 131, 180, 180, 189, 201, 211, 215, 240, 250, 254, 264, 268, 278, 287, 290, 303, 304, 307, 313, 323, 329, 338, 346, 355, 364, 520, 522, 552, 553, 571, 572, 577, 582, 583, 594, 598, 600, 604, 620, 632, 653, 679, 681, 700, 741, 751, 752, 756, 764], "ζ = 1/4*": [74, 103, 137, 148, 155, 172, 179, 182, 185, 196, 200, 217, 229, 235, 246, 251, 256, 259, 267, 276, 288, 298, 301, 324, 328, 328, 338, 345, 368, 370, 526, 540, 552, 556, 559, 576, 578, 581, 588, 598, 599, 606, 607, 608, 657, 665, 677, 680, 701, 721, 735, 752, 758, 774], "ζ = 1/2": [116, 116, 142, 142, 150, 150, 186, 186, 193, 193, 208, 208, 232, 232, 233, 233, 252, 252, 264, 264, 295, 295, 319, 319, 332, 332, 352, 352, 367, 367, 529, 529, 561, 561, 573, 573, 583, 583, 585, 585, 598, 598, 602, 602, 605, 605, 677, 677, 724, 724, 749, 749, 758, 758]}, "(0, 0, ζ)": {"ζ = 0": [0, 0, 0, 73, 131, 131, 180, 180, 189, 201, 211, 211, 240, 250, 250, 264, 268, 268, 287, 287, 303, 304, 304, 319, 323, 329, 338, 338, 346, 364, 520, 520, 552, 552, 572, 577, 577, 581, 594, 594, 598, 604, 604, 632, 653, 660, 679, 679, 689, 700, 751, 752, 756, 764], "ζ = 1/4*": [38, 38, 77, 91, 112, 112, 168, 190, 190, 202, 215, 215, 239, 249, 249, 255, 265, 265, 279, 279, 295, 296, 310, 310, 334, 340, 340, 344, 347, 373, 523, 523, 550, 550, 574, 575, 575, 580, 592, 592, 601, 609, 609, 621, 661, 662, 678, 678, 694, 701, 751, 752, 757, 763], "ζ = 1/2": [74, 74, 80, 80, 130, 130, 150, 150, 195, 195, 227, 227, 238, 238, 258, 258, 265, 265, 274, 274, 277, 277, 313, 313, 340, 340, 342, 342, 370, 370, 526, 526, 546, 546, 573, 573, 577, 577, 591, 591, 609, 609, 612, 612, 665, 665, 677, 677, 701, 701, 752, 752, 760, 760]}}, "density_of_states": {"bin_width_cm-1": 40, "percent_of_modes": [0, 1, 2, 6, 9, 9, 11, 8, 6, 4, 0, 0, 0, 7, 12, 7, 5, 4, 7, 2]}, "mean_frequency_cm-1": 416, "mean_frequency_by_element_cm-1": {"Pd": 274, "Cr": 315, "Sb": 236, "O": 486}, "debye_temperature_of_the_mean_frequency_K": 798, "widest_gap_cm-1": 128, "branch_groups": [{"branches": 30, "range_cm-1": [0, 392], "kinetic_energy_percent": {"O": 46, "Sb": 19, "Cr": 18, "Pd": 18}}, {"branches": 24, "range_cm-1": [520, 774], "kinetic_energy_percent": {"O": 93}}], "zero_point_energy_meV_per_atom": 77.4, "vibrational_free_energy_meV_per_atom": {"50 K": 77, "100 K": 76, "200 K": 70, "298 K": 57, "600 K": -16, "1000 K": -167}, "vibrational_entropy_J_per_K_mol_atoms": {"50 K": 0.5, "100 K": 2.9, "200 K": 9.4, "298 K": 15.7, "600 K": 30.0, "1000 K": 42.0}, "isochoric_heat_capacity_J_per_K_mol_atoms": {"50 K": 1.5, "100 K": 6.0, "200 K": 13.3, "298 K": 17.7, "600 K": 22.6, "1000 K": 24.0}, "isochoric_specific_heat_at_298_K_J_per_g_K": 0.423, "mean_on_site_force_constant_N_per_m": {"Pd": 596, "Cr": 349, "Sb": 533, "O": 262}, "rms_displacement_along_one_axis_at_298_K_Å": {"Pd": 0.046, "Cr": 0.053, "Sb": 0.049, "O": 0.075}, "rms_displacement_along_one_axis_at_0_K_Å": {"Pd": 0.027, "Cr": 0.035, "Sb": 0.028, "O": 0.053}, "rms_displacement_by_axis_at_298_K_Å": {"Pd": {"c": 0.043, "perpendicular to c": 0.048}, "Cr": {"c": 0.048, "perpendicular to c": 0.055}, "Sb": {"c": 0.045, "perpendicular to c": 0.051}, "O": {"c": 0.059, "perpendicular to c": 0.082}}}, "ground_state": {"method": "r²SCAN+U", "program": "dft", "energy_above_hull_meV_per_atom": 7, "magnetic_order": "antiferromagnetic"}, "notes_on_the_results": {"notes": ["The optical frequencies at Γ are without the shift of the longitudinal modes, which takes none above the highest.", "The zone's boundary is listed only where a wave doubles the cell. The softest mode there has 37% of its kinetic energy on Sb, 26% on Pd, 24% on O and 13% on Cr, and moves the atoms mostly perpendicular to c.", "The forces are those of its calculated antiferromagnetic order at 0 K."]}, "run_times": {"this_property": ["r²SCAN+U single point, 75 runs (spin-polarised): from 52 s (36 atoms, 256 k-points) to 12 min (72 atoms, 128 k-points) on 16 vCPUs, summing to 4.9 h.", "PBEsol+U single point (36 atoms, 32 k-points, spin-polarised): 25 s on 4 vCPUs (AMD EPYC).", "PBEsol+U single point, 2 runs (36 atoms, spin-polarised): 18 s (100 k-points) and 21 s (128 k-points) on 16 vCPUs (AMD EPYC).", "PBEsol+U relaxation (36 atoms, 75 k-points, spin-polarised, 5 steps): 26 s on 16 vCPUs (AMD EPYC).", "PBEsol+U single point with band energies, 3 runs (36 atoms, 100 k-points, spin-polarised): from 24 s (bands at 24 k-points) to 49 s (bands at 39 k-points) on 16 vCPUs (AMD EPYC), summing to 99 s.", "PBEsol+U DFPT permittivity and Born charges with their ground state (36 atoms, 100 k-points, further k-points of its own for the field's response, spin-polarised): 79 s on 16 vCPUs (AMD EPYC).", "phonopy, phonon spectrum and thermal properties from given force constants (18 atoms): 3 s on 4 vCPUs (AMD EPYC).", "phonopy, phonon density of states from given force constants (18 atoms): 2 s on 4 vCPUs (AMD EPYC).", "phonopy, phonon dispersion from given force constants (18 atoms): 2 s on 4 vCPUs (AMD EPYC).", "Together these used 79 vCPU-hours."]}}